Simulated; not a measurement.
{"formula": "Y2Au3Ga6", "space_group": "P-62m", "property": "electric field gradients and quadrupole couplings", "method": {"name": "r²SCAN", "program": "dft", "known_error": "These runs use's own PAW data, which differ from the ground state's."}, "notes": ["The gradients are for atoms at rest. Vzz is the tensor's principal value of largest size. A coupling is the size of eQVzz/h, for the isotope's tabulated quadrupole moment Q (Stone, IAEA, INDC(NDS)-0833, 2021). A site's number counts its element's sites in the structure's order.", "Spin–orbit coupling is left out, which can move the gradients at and beside Au. In our tests it moved some heavy elements' by next to nothing, and Bi's in Bi₂Se₃ by over half."], "caution": "Some of these results are doubtful; see the notes after them.", "values": {"sites": {"Y": {"Vzz_1e21_V_per_m2": -2.27, "asymmetry": 0.0}, "Au": {"Vzz_1e21_V_per_m2": 7.03, "asymmetry": 0.65, "Vzz_axis": "at right angles to c", "isotope": "197Au", "quadrupole_coupling_size_MHz": 93.0, "highest_NQR_line_MHz": 49.7}, "Ga1": {"Vzz_1e21_V_per_m2": 4.45, "asymmetry": 0.91, "isotope": "69Ga", "quadrupole_coupling_size_MHz": 18.4, "highest_NQR_line_MHz": 10.4}, "Ga2": {"Vzz_1e21_V_per_m2": 7.76, "asymmetry": 0.06, "isotope": "69Ga", "quadrupole_coupling_size_MHz": 32.1, "highest_NQR_line_MHz": 16.1}}}, "structure": {"cell": {"a": 7.691, "c": 4.215}, "sites": [["Y", "2c", "1/3", "2/3", 0], ["Au", "3g", 0.3724, 0, 0.5], ["Ga", "3f", 0.1909, 0, 0], ["Ga", "3g", 0.6961, 0, 0.5]], "relaxed_in": "r²SCAN", "starting_structure": "a calculated one from the Alexandria database"}, "ground_state": {"method": "r²SCAN", "program": "dft", "energy_above_hull_meV_per_atom": 20, "magnetic_order": "none"}, "notes_on_the_results": {"notes": ["By Löwdin's projections in the DFT code, Au's d orbitals hold 9.51 electrons, and dxy + dx²−y² − (dxz + dyz)/2 − dz² is −0.04, with z along the axis of Vzz. These counts move charge from anions to cations, so they compare only between sites with like neighbours, and to about 0.03 electron. A positive imbalance makes Vzz more positive, but uneven p orbitals, which aren't counted, often outweigh it.", "The gradient at Au is less sure than the known error says. Those of linear gold(I) were 11 to 38% too small, and those of square-planar gold(III) up to 1.9 mm/s off, most of all where the measured one is near zero.", "At Y, Ga1 and Ga2, a coarser mesh of k-points may change the gradient by up to a quarter, or by 0.04 × 10²¹ V/m² where it is small.", "Where the asymmetry is near 1, Vzz's sign and axis say little."]}, "run_times": {"this_property": ["r²SCAN single point with electric field gradients (11 atoms, 1,215 k-points): 80 s on 4 vCPUs (Intel Xeon).", "r²SCAN single point with electric field gradients on a coarser k-mesh as a check (11 atoms, 588 k-points): 28 s on 4 vCPUs (Intel Xeon).", "r²SCAN single point (11 atoms, 588 k-points): 46 s on 4 vCPUs (AMD EPYC).", "Together these used 10 vCPU-minutes."]}}